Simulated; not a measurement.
{"formula": "MnSe2O5", "space_group": "C2/c", "property": "band gap and magnetic moments under pressure", "method": {"name": "r²SCAN+U (U = 1.7 eV on Mn), from cells of slightly less and more volume with the shape and atoms relaxed, at 0 K", "program": "dft", "known_error": "In our tests of r²SCAN on nine mostly stiff crystals without moments, the gap's dE/d ln V was on average 1.0 eV from the measured one and its dE/dP 7 meV per GPa, though a soft crystal's error per GPa can be many times that, and those tests say nothing of a magnet's slopes."}, "notes": ["The remaining notes are on the crystal's structure and ground state.", "In our tests on oxides of divalent Mn or Ni, the gap in r²SCAN with a U was mostly too narrow, by up to 1.8 eV.", "r²SCAN+U can choose the wrong magnetic order, or give one to a crystal that really has none."], "caution": "Some of these results are doubtful; see the notes after them.", "values": {"gap_slope_with_pressure_meV_per_GPa": null, "gap_slope_with_log_volume_eV": null, "least_direct_gap_slope_with_log_volume_eV": null, "log_moment_slope_with_log_volume": 0.02, "hydrostatic_bulk_modulus_GPa": 37.7}, "structure": {"cell": {"a": 8.039, "b": 10.951, "c": 5.881, "beta": 118.28}, "sites": [["Mn", "4e", 0, 0.0815, 0.25], ["Se", "8f", 0.1492, 0.3577, 0.1217], ["O", "4e", 0, 0.4203, 0.25], ["O", "8f", 0.154, 0.0663, 0.6712], ["O", "8f", 0.1901, 0.2146, 0.2282]], "relaxed_in": "r²SCAN+U (U = 1.7 eV on Mn)", "starting_structure": "a calculated one from the Materials Project"}, "ground_state": {"method": "r²SCAN+U", "program": "dft", "energy_above_hull_meV_per_atom": 0, "band_gap_eV": 2.76, "magnetic_order": "antiferromagnetic"}, "notes_on_the_results": {"notes": ["With 2% less and more volume (steps of 0.02 in ln V), and the shape and atoms relaxed, in the same magnetic order, the pressure changes by +0.81 and −0.69 GPa, which is a bulk modulus of 37.7 GPa. Each 1% of volume changes a by 0.20%, b by 0.09% and c by 0.58%, and the angles too.", "The r²SCAN+U gap changes by −68 meV when squeezed and by +49 meV when stretched. Those make no single slope. The squeezed side alone gives a dE/d ln V of 3.40 eV and the stretched side 2.47, and neither counts as a result.", "The least direct gap changes by −63 meV when squeezed and by +46 meV when stretched. Those make no single slope. The squeezed side alone gives a dE/d ln V of 3.13 eV and the stretched side 2.31, and neither counts as a result.", "The integral of the spin density's size, which is 0.62 μB per atom, changes by −0.04% when squeezed and by +0.04% when stretched, so d ln m/d ln V is 0.02."]}, "run_times": {"this_property": ["r²SCAN+U relaxation in a fixed cell, 9 runs (32 atoms, 90 k-points, spin-polarised): from 31 s (1 step) to 99 s (6 steps) on 16 vCPUs (AMD EPYC), summing to 9.1 min.", "r²SCAN+U single point with band energies, 3 runs (32 atoms, 90 k-points, spin-polarised): from 34 s to 39 s (both of those: bands at 32 k-points) on 16 vCPUs (AMD EPYC), summing to 1.8 min.", "Together these used 2.9 vCPU-hours."]}}